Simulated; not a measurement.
{"formula": "YPt2GaGe", "space_group": "P4/nmm", "property": "plasma frequency and Fermi velocity", "method": {"name": "r²SCAN", "program": "The DFT code and BoltzTraP2 26.3.1", "known_error": "In our tests on 28 metals, its plasma frequencies missed the measured ones by 13% in the median and were mostly too high, most of all in the magnets Fe and FeSn, at 1.7 and 2.6 times the measured."}, "notes": ["BoltzTraP2 interpolated the bands from 276 irreducible k-points. The sums over the Fermi surface are at 300 K, without spin–orbit coupling. The plasma frequency is Drude's, unscreened. All electrons are taken to have one mean free path λ, which isn't calculated. Correlations that make electrons heavier are left out."], "values": {"plasma_frequency_eV": 4.26, "rms_fermi_velocity_1e5_m_per_s": 5.34, "resistivity_times_mean_free_path_1e-16_ohm_m2": 15.5, "lowest_plasma_frequency_eV": 1.77, "highest_plasma_frequency_eV": 5.07, "resistivity_times_mean_free_path_along_best_axis_1e-16_ohm_m2": 11.0, "resistivity_times_mean_free_path_along_worst_axis_1e-16_ohm_m2": 86.6}, "structure": {"origin_choice": 2, "cell": {"a": 4.191, "c": 10.442}, "sites": [["Y", "2c", 0.25, 0.25, 0.2525], ["Pt", "2a", 0.75, 0.25, 0], ["Pt", "2c", 0.25, 0.25, 0.6315], ["Ga", "2c", 0.25, 0.25, 0.8653], ["Ge", "2b", 0.75, 0.25, 0.5]], "relaxed_in": "r²SCAN", "starting_structure": "a calculated one from the Open Quantum Materials Database"}, "ground_state": {"method": "r²SCAN", "program": "dft", "energy_above_hull_meV_per_atom": 57, "magnetic_order": "none"}, "notes_on_the_results": {"notes": ["The plasma frequency is 5.07 eV in the ab plane and 1.77 along c, with a root mean square of 4.26. On their own k-mesh, these sums have 0.45 states per eV and atom at the Fermi level.", "The resistivity times λ is 11.0 × 10⁻¹⁶ Ω m² in the ab plane and 86.6 along c, with a harmonic mean of 15.5."]}, "run_times": {"this_property": ["r²SCAN single point with band energies (10 atoms, 256 k-points, bands at 50 k-points): 19 s on 4 vCPUs (Intel Xeon).", "r²SCAN single point with band energies, 4 runs (10 atoms, 256 k-points): from 7 s (bands at 126 k-points) to 26 s (bands at 320 k-points) on 16 vCPUs, summing to 60 s.", "BoltzTraP2, band interpolation and Boltzmann transport, 3 runs (10 atoms, 7 bands): from 6 s (50 irreducible k-points) to 8 s (276 irreducible k-points) on 4 vCPUs (AMD EPYC), summing to 21 s.", "Together these used 19 vCPU-minutes."]}}